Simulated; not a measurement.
{"formula": "C16H16O5S", "space_group": "P-1", "property": "point defect", "of": {"defect": "S vacancy"}, "method": {"name": "r²SCAN+rVV10 supercell at one k-point, searched from several starting structures in PBEsol, corrected for its size, and set against HSE06's band edges", "program": "VASP 6.6.1, with our DFT code for the band edges and the permittivity, and pydefect 0.10.1 for the correction", "known_error": "Seven anion vacancies' levels were 0.6 eV from measured ones on average; formation energies were 0.5 eV off for Schottky and Frenkel pairs, nearly all in halides, and a like calculation of neutral oxygen vacancies was 0.8 eV off."}, "notes": ["Charges from +2 to −2 were calculated, in a supercell of 76 atoms whose images lie 8.4 Å apart. There, at one mean-value k-point, away from Γ, VASP relaxed 15 defect structures with PBEsol, and then, with r²SCAN+rVV10, the best at each charge that the defect held. A relaxation stops, often at its first step in the second functional, once it is predicted to gain under 4 meV more in the first or 8 meV in the second, and that gain is counted. One that runs out of steps may have up to 50 meV left. The size correction (after Kumagai and Oba) uses a static permittivity of 3.1 to 3.7 by axis.", "Only the nearest neighbours are listed, so longer bonds may be left out.", "The remaining notes are on the crystal's structure and ground state.", "In a crystal of molecules, the gap in r²SCAN+rVV10 was typically 35 to 45% narrower than by G₀W₀ in our tests."], "caution": "Some of these results are doubtful; see the notes after them.", "structure": {"cell": {"a": 8.413, "b": 9.443, "c": 9.797, "alpha": 75.25, "beta": 84.42, "gamma": 70.13}, "sites": [["C", "2i", 0.0126, 0.0578, 0.2875], ["C", "2i", 0.0385, 0.0155, 0.797], ["C", "2i", 0.0293, 0.5796, 0.1916], ["C", "2i", 0.046, 0.7752, 0.5426], ["C", "2i", 0.1036, 0.8525, 0.6301], ["C", "2i", 0.1597, 0.503, 0.0946], ["C", "2i", 0.2089, 1.0005, 0.7985], ["C", "2i", 0.2156, 0.3415, 0.1167], ["C", "2i", 0.2288, 0.5889, 0.9824], ["C", "2i", 0.2756, 0.8398, 0.6318], ["C", "2i", 0.3275, 0.9141, 0.7166], ["C", "2i", 0.3356, 0.2666, 0.0288], ["C", "2i", 0.3502, 0.5158, 0.8937], ["C", "2i", 0.364, 0.3372, 0.5735], ["C", "2i", 0.4017, 0.3555, 0.917], ["C", "2i", 0.4426, 0.2631, 0.4539], ["H", "2i", -0.0347, 0.701, 0.1424], ["H", "2i", 0.0538, 0.9164, 0.1398], ["H", "2i", 0.0648, 0.4791, 0.7786], ["H", "2i", 0.0878, 0.5752, 0.2883], ["H", "2i", 0.1451, 0.0449, 0.2928], ["H", "2i", 0.1412, 0.7183, 0.4706], ["H", "2i", 0.1639, 0.2746, 0.2051], ["H", "2i", 0.1883, 0.7142, 0.9641], ["H", "2i", 0.2519, 0.0557, 0.865], ["H", "2i", 0.2286, 0.3563, 0.5776], ["H", "2i", 0.3772, 0.1414, 0.0466], ["H", "2i", 0.4068, 0.5815, 0.8085], ["H", "2i", 0.3802, 0.3348, 0.3548], ["H", "2i", 0.3899, 0.4449, 0.5645], ["H", "2i", 0.4283, 0.1488, 0.474], ["H", "2i", 0.459, 0.9038, 0.721], ["O", "2i", 0.0983, 0.2287, 0.453], ["O", "2i", 0.3536, 0.888, 0.1215], ["O", "2i", 0.3711, 0.632, 0.2823], ["O", "2i", 0.3827, 0.7495, 0.5522], ["O", "2i", 0.4342, 0.2263, 0.7038], ["S", "2i", 0.4522, 0.7371, 0.1983]], "relaxed_in": "r²SCAN+rVV10", "starting_structure": "a measured one from the Crystallography Open Database"}, "values": {"stable_charges": null, "transition_levels": null, "formation_energy_with_fermi_level_at_valence_band_top_eV": null, "formation_energy_with_fermi_level_in_mid_gap_eV": null}, "ground_state": {"method": "r²SCAN+rVV10", "program": "our DFT code", "energy_above_hull_meV_per_atom": 226, "magnetic_order": "none"}, "notes_on_the_results": {"notes": ["The band edges are HSE06's, by our DFT code, 3.8 eV apart. Aligned by the mean electrostatic potential, HSE06's valence-band top lies 0.40 eV below r²SCAN+rVV10's, and its conduction-band bottom 0.44 eV above r²SCAN+rVV10's, whose gap is 2.96 eV with the supercell's settings. Unless it is said below, a deep level stays put while those edges move, so its depth changes by that edge's shift.", "The defect's levels aren't settled, since at a charge of −2 the whole cell rearranged. Started from the same rearrangement, the perfect supercell gains nothing that matters in PBEsol, so the rearrangement is the defect's own, and reaches too far for this cell.", "The study goes on without counting those runs of the defect, so none of the numbers below is settled. That leaves no calculated state at a charge of −2, though one there may be stable. It may lie far lower, so any formation energy below may be far too high, and any charge beyond those that were calculated is a guess. As the Fermi level rises through the gap, the defect's charge goes from 0 to −1. (0/−1) lies 2.57 eV above the valence-band top and 1.23 eV below the conduction-band bottom.", "At a charge of 0, one O atom nearby moves 1.4 Å, into the empty site, and then has 1 C at 1.34 Å, while one other O atom moves 1.4 Å, and 4 atoms have between them formed 1 C–O bond of 1.34 Å and 1 O–O bond of 1.37 Å. At a charge of −1, with one unpaired electron and 70% of the atoms' spin on three O, one O atom nearby moves 1.7 Å, and then has 1 O at 1.38 Å, while one other O atom moves 1.4 Å, and 4 atoms have between them formed 1 C–O bond of 1.29 Å and 1 O–O bond of 1.38 Å.", "Formation energy, not settled: 5.02 eV with the Fermi level in mid-gap (5.02 eV at the valence-band top and 3.79 eV at the conduction-band bottom), with a chemical potential, counted from the element at 0 K, of 0.00 eV for S, in equilibrium with elemental C, elemental S and solid CH₄ from the Materials Project. By these energies the crystal can't form from H₂ and O₂ at 1000 K and 1 bar (−0.71 eV for H and −1.10 eV for O), so, of the growths that its competing phases allow, the one that needs the least of those gases is taken, whether or not it is the best. These energies put the crystal 226 meV per atom above its competing phases of other formulas, so it is taken as level with them, which narrows the chemical potentials' range or fixes them.", "At a charge of −1 the defect can capture a hole from the valence-band top, which frees 2.57 eV. Its luminescence isn't settled, since its levels aren't, so these numbers are only for information. The atoms then move, by 4.7 amu^½ Å in mass-weighted distance, and give 0.71 eV to phonons, so the emission peaks at 1.86 eV. Of that relaxation, 0.14 eV is the correction for the cell's size, mostly for the ions' polarisation beyond it. The motion and its forces are only those within the cell. By the forces that set off that motion, the phonons' mean energy is 55 meV, and so the Huang–Rhys factor is 13. That makes the band 0.47 eV wide at half its height in the cold, and 0.52 eV at 300 K. The two states' parabolas cross 1.2 eV up, which is the classical barrier to capture without light. Any error in HSE06's gap passes into these energies.", "At a charge of 0 and −2 at least one starting structure didn't settle, or rearranged the whole cell, and is left out.", "These further numbers aren't settled. A state at a charge of −2 isn't counted, since the whole cell rearranged. If it is counted, then by r²SCAN+rVV10's own states, at +2, +1, 0, −1 and −2, the uncounted state at a charge of −2 misses being stable by 0.43 eV."]}, "run_times": {"this_property": ["Our DFT code, r²SCAN single point, 2 runs (76 atoms): 13 s (18 k-points) and 48 s (64 k-points) on 16 vCPUs (Intel Xeon).", "Our DFT code, r²SCAN single point with band energies, 3 runs (76 atoms): from 34 s (18 k-points, bands at 52 k-points) to 53 s (18 k-points, bands at 68 k-points) on 16 vCPUs (Intel Xeon), summing to 2.0 min.", "Our DFT code, HSE06 single point with band energies (76 atoms, 12 k-points, bands at 2 k-points): 2.9 min on 32 vCPUs (Intel Xeon).", "Our DFT code, r²SCAN DFPT Γ-point phonons, permittivity and Born charges with their ground state (76 atoms, 24 k-points, further k-points of its own for the field's response): 7.8 min on 16 vCPUs (Intel Xeon).", "pydefect, finite-size charge corrections, 17 runs: 2 to 3 s each on 4 vCPUs (AMD EPYC), summing to 39 s.", "Its runs, timed or not, include those on the perfect crystal, and any on an element, but not those behind its hull of competing phases."]}}